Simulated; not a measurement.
{"formula": "Ag2CdSiSe2S2", "space_group": "C2", "property": "spontaneous polarisation and its reversal", "method": {"name": "r²SCAN, with a search for a non-polar structure from which the Berry phase could be followed, at 0 K", "program": "The DFT code, with our own scripts for that search", "known_error": "The error of these figures isn't known, since our tests against measurement counted no such run."}, "notes": ["Of six far references that were found, DFT was given only the two that a learned potential, PET-OMat, chose after relaxing each itself. No value here is the potential's.", "References were sought only in the crystal's primitive cell. An antipolar order that needs a larger cell wasn't tried, and could lie far lower, even below the crystal.", "The search can miss a real ferroelectric, as in our tests it did NaNO₂, which reverses by turning its groups.", "The remaining notes are on the crystal's structure and ground state.", "r²SCAN puts Cu's and Ag's filled d levels too high, so such a compound's gap is typically 0.6 to 1.1 eV too narrow, and can close."], "caution": "Some of these results are doubtful; see the notes after them.", "structure": {"cell": {"a": 13.061, "b": 5.675, "c": 5.685, "beta": 115.06}, "sites": [["Ag", "4c", 0.2498, 0, 0.2875], ["Cd", "2a", 0, 0.5184, 0], ["Si", "2b", 0, 0.0255, 0.5], ["Se", "4c", 0.1207, 0.7959, 0.8344], ["S", "4c", 0.1065, 0.2337, 0.3819]], "relaxed_in": "r²SCAN", "starting_structure": "a calculated one from the Open Quantum Materials Database"}, "values": {"spontaneous_polarisation_μC_per_cm2": null, "switching_barrier_upper_bound_meV_per_atom": null, "polar_well_depth_upper_bound_meV_per_atom": null, "ideal_switching_field_upper_bound_MV_per_cm": null}, "ground_state": {"method": "r²SCAN", "program": "dft", "energy_above_hull_meV_per_atom": 33, "magnetic_order": "none"}, "notes_on_the_results": {"notes": ["This run failed a check, so its figures are only in these notes, as calculated, and aren't given as values. The non-polar structure that was found is so distant that, without a firm path to it, it says little of the polar well.", "No polarisation or barrier is given. The reference is a non-polar structure halfway to the reversed crystal, but it has no gap, or one under 0.15 eV, in r²SCAN (whose gaps are usually too narrow). Each atom is taken straight to a nearby place of its kind in the reversed copy, so routes on which a group turns far, and most on which layers slide, aren't tried.", "Relaxed with its symmetry held, the reference has space group Immm, and came out 650 meV per atom above the crystal.", "With its own axes and origin, it has a = 4.869 Å, b = 5.163 Å and c = 12.805 Å, with Ag at 4i (0, 0, 0.251), Cd at 2a (0, 0, 0), Si at 2c (0.5, 0.5, 0), Se at 4j (0.5, 0, 0.1446) and S at 4j (0.5, 0, 0.4159).", "The reference lies so high that it says little of how firmly the crystal is polar, and no depth is given for the polar well.", "The search found only far references, which take a large shear, or a shift of over 1.2 Å for some atom or 0.56 Å as a root mean square. A real crystal may well not switch by so long a route."]}, "run_times": {"this_property": ["The learned potential PET-OMat, screening of polarisation-switching paths (8 atoms, 6 paths): 31 s on 4 vCPUs (AMD EPYC).", "r²SCAN relaxation, 2 runs (8 atoms, 64 k-points): 23 s (12 steps) and 43 s (21 steps) on 4 vCPUs.", "r²SCAN relaxation, 4 runs (8 atoms): from 10 s (288 k-points, 7 steps) to 21 s (560 k-points, 10 steps) on 16 vCPUs (AMD EPYC), summing to 62 s.", "Together these used 23 vCPU-minutes."]}}